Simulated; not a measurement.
{"formula": "As2Se3", "space_group": "P2_1/c", "property": "spin–orbit splittings at the band edges", "method": {"name": "r²SCAN with spin–orbit coupling", "program": "dft", "known_error": "In our tests on 11 semiconductors with no atom heavier than tellurium, r²SCAN's split-off energies were typically 5% under the measured ones (in Carrier and Wei, arXiv:cond-mat/0403409), while its gaps are usually too narrow, and its spin splittings have had only one test against measurement (Sakano et al., arXiv:1205.3005)."}, "notes": ["The bands, and so the gap, were made self-consistent with spin–orbit coupling, with no atom moved.", "The crystal has an inversion, which with time reversal keeps every level twofold, so no band's spins are split.", "Coordinates of k are in the reciprocal axes of the conventional cell.", "The remaining notes are on the crystal's structure and ground state.", "The gap in r²SCAN+rVV10 is typically 20 to 30% too narrow, by our tests."], "values": {"r²SCAN_gap_without_the_coupling_eV": 1.52, "r²SCAN_gap_with_the_coupling_eV": 1.51, "valence_top_at": "near k = (0.43, 0, 0)", "conduction_bottom_at": "near k = (0.11, 0.3, −0.35)", "valence_spin_splitting_meV": 0, "valence_spin_splitting_coefficient_α_eV_Å": 0, "conduction_spin_splitting_meV": 0, "conduction_spin_splitting_coefficient_α_eV_Å": 0}, "measured": ["The measured band gap is 1.99 eV, an indirect gap, at 10 K, by electroabsorption, on a single crystal, taken here to be of the form with space group P2_1/c (Althaus and co-authors).", "A measured gap includes the effects of vibrations and of spin–orbit coupling, which usually narrow it, and an optical one is lower again by the exciton's binding. Where the gap is indirect, a value that isn't said to be direct or indirect may be the lowest direct gap.", "Measured: band gap 1.85 eV.", "Measured: band gap 1.8 eV."], "structure": {"cell": {"a": 4.327, "b": 10.003, "c": 12.799, "beta": 109.23}, "sites": [["As", "4e", 0.1073, 0.1756, 0.4892], ["As", "4e", 0.3739, 0.1972, 0.7646], ["Se", "4e", 0.1292, 0.6195, 0.5972], ["Se", "4e", 0.3163, 0.0914, 0.3468], ["Se", "4e", 0.441, 0.7022, 0.3782]], "relaxed_in": "r²SCAN+rVV10", "starting_structure": "a measured one from the Crystallography Open Database"}, "ground_state": {"method": "r²SCAN+rVV10", "program": "dft", "energy_above_hull_meV_per_atom": 0, "magnetic_order": "none"}, "notes_on_the_results": {"notes": ["Without the coupling, neither edge is a threefold level that lies clear of the other bands, so no split-off energy is given."]}, "run_times": {"this_property": ["r²SCAN single point (20 atoms, 20 k-points): 13 s on 4 vCPUs (AMD EPYC).", "r²SCAN single point (20 atoms, 84 k-points): 13 s on 16 vCPUs (AMD EPYC).", "r²SCAN single point with band energies, 3 runs (20 atoms, 20 k-points): from 12 s (bands at 30 k-points) to 16 s (bands at 61 k-points) on 16 vCPUs (AMD EPYC), summing to 41 s.", "r²SCAN+SOC single point with band energies (20 atoms, 20 k-points, with a search for the band edges): 45 min on 16 vCPUs (AMD EPYC).", "Together these used 12 vCPU-hours."]}}